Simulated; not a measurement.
{"step": "Si–H → bare Si + H on a nearby anion", "site": "a dangling bond on Si, backed by three Si (a centre of the Pb family)", "place": "0.9 Å into the Si₀.₇₅Ge₀.₂₅ from interface 1, strained Si₀.₇₅Ge₀.₂₅(110) under SiO₂", "stack": "SiO₂ on strained Si₀.₇₅Ge₀.₂₅(110)", "series": ["the step X–H → bare X + H on a nearby anion (X is the site's own atom), at the dangling bonds in a stack of SiO₂ on strained Si₀.₇₅Ge₀.₂₅(110)"], "model": "The clean cell has 231 atoms and is 10.9 × 11.5 Å in the plane. It repeats 19 Å of Si₀.₇₅Ge₀.₂₅ and 12 Å of amorphous SiO₂, with no vacuum. In the plane the Si₀.₇₅Ge₀.₂₅ has r²SCAN's lattice constant of Si (a = 5.444 Å). The alloy has its share of Ge in each plane, at random, but its atoms that bond to the film's anions are all Si, and so are those that bear H. Its band edges are those of a 16-atom cell, which in r²SCAN lay within 0.06 eV (about 10% of the gap) of the mean of six random 64-atom ones. The film is one small, fully bonded network of about 2.3 g/cm³, which stands in for the glass. The channel's atoms with one, two and three bonds to O number 10, 1 and 0 at interface 1, and 10, 0 and 0 at interface 2. The cell has the bonds of a model of SiO₂ on Si(110). That is one of 48 networks that were annealed by switching bonds under a model of springs, with six H atoms on chosen sorts of site. The learned potential PET-MAD relaxed the lowest, and r²SCAN chose among eight for a low energy, a clean gap, a small field in the channel and a usual density. The cell was aged until 47 anneals and pushes with PET-MAD proposed nothing that r²SCAN put 0.01 eV lower. r²SCAN then relaxed its atoms and its period. A real interface has many local structures, and this is only one.", "method": "Plane-wave PAW DFT in our DFT code, with waves that fade out about a cutoff of 510 eV and end at 561, the one k-point (¼, ¼, ¼) and 0.01 eV of Gaussian smearing. A model of springs sketched routes for this step, with its possible partners and the sides from which they meet. A learned potential followed those, and proposed 4 routes. The meta-GGA r²SCAN took a single point at each one's top, and relaxed the ends of the lowest 3, with all atoms free in a fixed lattice. It ran a climbing-image nudged elastic band of five inner images on 2 of them, and the one with about the lowest top is given, with a preference for the named bonds and for low ends. The screened hybrid HSE06 then relaxed that route's ends and band again. The values in the double range-separated hybrid HISS are single points on HSE06's structures. The values in the GGA RPBE are single points on r²SCAN's structures. The periodic images of each stage's fitted dipole are removed by this study's own model of layered dielectrics. Every functional's start, top and end were solved with a search for lower electronic states. This is one step at one site of one model, and another mechanism can be lower. The energies have no vibrations, tunnelling or temperature.", "known_errors": "Against 10 measured activation energies of H₂'s reaction with dangling bonds and of the H's loss, with zero-point terms, HSE06 was 0.35 eV off on average (16% of their size). That missed our marks, but beat predicting no change between like cases. The others' mean misses were: HISS 0.36 eV (17%), r²SCAN 0.39 eV (18%). At the Si and Ge of a channel, its barriers counted from H₂ in the gas were on average 0.33 eV too low (21%), and its energies to free an H atom 0.48 eV too high (18%). Some of the measured barriers count from H₂ dissolved in the oxide, which could move that first error by 0.1 eV (6%) either way. Those are all in Si, SiGe, SiC or SiO₂, and no other material's, passivant's or step's energy was checked. In 162 cases drawn at random, a wider search from another seed found a top over 0.1 eV lower in r²SCAN for 11, by up to 1.05 eV (65% of its barrier). In 124 cases, VASP's r²SCAN barrier on the same structures differed by 0.01 eV on average (0.9%).", "notes": ["In r²SCAN the end lies under 0.03 eV below the top, and so is hardly a minimum."], "conventions": "The reaction energy is the end's less the start's. Each is this route's own local minimum, with the reactants or the products side by side, and their lowest form can lie well under it. Atoms keep their numbers in the clean stack, but for added ones and the site's own H, which follow those, and z runs across the layers. Each near atom is given in one periodic image, so a bond may cross the cell's edge. An IAO charge is an atom's charge in our DFT code's intrinsic atomic orbitals.", "bonds_in_HSE06": {"broken": ["Si110–H232"], "formed": ["O186–H232"]}, "barrier_eV": {"HSE06": 2.05, "HISS": 2.3, "r²SCAN": 2.04, "RPBE": 1.86}, "reverse_barrier_eV": {"HSE06": 0.04, "HISS": 0.06, "r²SCAN": 0.0, "RPBE": 0.0}, "reaction_energy_eV": {"HSE06": 2.02, "HISS": 2.24, "r²SCAN": 2.04, "RPBE": 1.86}, "agreement_of_the_functionals": {"spread_of_the_barrier": "0.44 eV, or 21% of HSE06's barrier", "all_give_the_reaction_energy_one_sign": true}, "paths": {"HSE06": {"distance_along_it_angstrom": [0.0, 0.4, 0.79, 1.15, 1.55, 1.95, 2.32], "uncorrected_energy_eV": [0.0, 0.04, 0.2, 0.54, 1.32, 2.06, 2.02], "lengths_angstrom": {"Si110–H232": [1.49, 1.49, 1.5, 1.52, 1.67, 2.05, 2.35], "O186–H232": [3.06, 2.8, 2.46, 2.12, 1.66, 1.16, 1.03]}}, "r²SCAN": {"distance_along_it_angstrom": [0.0, 0.39, 0.77, 1.2, 1.61, 2.0, 2.12], "uncorrected_energy_eV": [0.0, 0.04, 0.19, 0.61, 1.5, 2.05, 2.05], "lengths_angstrom": {"Si110–H232": [1.49, 1.49, 1.5, 1.53, 1.74, 2.15, 2.24], "O186–H232": [3.05, 2.8, 2.47, 2.06, 1.57, 1.11, 1.07]}}}, "hydrogen's_vibrations_in_r²SCAN": {"moving_atoms_with_all_others_held": ["H232"], "harmonic_modes_per_cm": {"start": [591, 620, 2119], "top": [773, 1099, 1265], "end": [808, 1248, 1742]}, "note": "The top's unstable mode needs atoms that are held here, so it isn't among these, and the top's zero-point term keeps a mode too many.", "zero_point_energy_to_add_eV": {"barrier": {"H": -0.012, "D": -0.008}, "reverse_barrier": {"H": -0.041, "D": -0.029}, "reaction_energy": {"H": 0.029, "D": 0.021}}}, "rates": {"about": "Estimates as (kT/h) exp(−barrier/kT), with any zero-point term above, and with no entropy or tunnelling. They are for atoms that already lie as at that end, so the supply of a reactant isn't in them. A barrier under 0.15 eV has none, nor has a path with no top between its ends, or an end that is held or that lies over a dip. The isotope ratio is from the harmonic partition functions of the modes above. An error of 0.1 eV is a factor of 18 at 125 °C, and of 6 at 400 °C.", "forward at 125 °C": {"log10_per_second": {"HSE06": -12.9, "HISS": -16.0, "r²SCAN": -12.8, "RPBE": -10.5}, "spread_in_decades": 5.5, "rate_over_that_with_D_for_every_moving_H": 1.2}, "forward at 400 °C": {"log10_per_second": {"HSE06": -2.1, "HISS": -4.0, "r²SCAN": -2.0, "RPBE": -0.7}, "spread_in_decades": 3.3, "rate_over_that_with_D_for_every_moving_H": 1.1}}, "electrons_in_HSE06": {"gap of Si₀.₇₅Ge₀.₂₅, eV": 0.9, "start": {"iao_charges": {"H232": -0.07, "Si110": 0.02, "O186": -0.9}}, "top": {"iao_charges": {"H232": 0.27, "Si110": -0.33, "O186": -0.77}}, "end": {"iao_charges": {"H232": 0.35, "Si110": -0.39, "O186": -0.74}}}, "ends_in_HSE06": {"start": [{"atom": "H232", "bonds_angstrom": {"Si110": 1.492}}, {"atom": "Si110", "bonds_angstrom": {"H232": 1.492, "Si120": 2.34, "Si111": 2.349, "Si99": 2.362}, "bond_angles_degrees": [107.3, 108.6, 109.5, 110.3, 110.3, 110.8]}, {"atom": "O186", "bonds_angstrom": {"Si157": 1.623, "Si119": 1.661}, "bond_angles_degrees": [145.5]}], "end": [{"atom": "H232", "bonds_angstrom": {"O186": 1.03}}, {"atom": "Si110", "bonds_angstrom": {"Si120": 2.352, "Si99": 2.368, "Si111": 2.39}, "bond_angles_degrees": [99.7, 100.6, 102.5]}, {"atom": "O186", "bonds_angstrom": {"H232": 1.03, "Si157": 1.738, "Si119": 1.849}, "bond_angles_degrees": [107.8, 108.4, 135.5]}]}, "near_atoms_in_HSE06_angstrom": {"start": {"H232": [0.97, -1.13, 0.19], "O186": [-1.18, 1.04, 0.3], "Si110": [1.89, -1.12, -0.98], "Si157": [-0.31, 2.03, 1.25], "Si119": [-2.03, 0.89, -1.12], "O182": [0.27, 1.21, 2.5], "O226": [0.89, 2.66, 0.38], "Si99": [0.56, -1.14, -2.93], "Si97": [-0.76, 0.8, -3.03], "Si120": [3.22, 0.8, -0.96], "Si114": [1.81, 2.68, -0.98], "O223": [0.85, -1.2, 3.41], "O197": [-1.37, -3.26, 0.44], "Si112": [-3.44, -0.97, -1.01], "O189": [-1.2, 3.25, 1.81], "Si136": [1.12, 0.38, 3.56], "O179": [4.17, 0.79, 0.4], "Si111": [3.23, -3.06, -0.98], "O161": [-4.47, -0.55, 0.21], "Si154": [-0.45, -4.19, 1.39], "Si117": [-3.6, 2.63, -1.13], "O227": [0.9, -4.57, 0.57], "O205": [-4.51, 2.19, 0.17], "O170": [4.21, -3.12, 0.35]}, "top, those over 0.1 Å from the start": {"H232": [0.0, 0.0, 0.0], "O186": [-0.82, 0.79, 0.18], "Si110": [1.63, -0.98, -0.77], "Si157": [-0.19, 2.01, 1.22], "Si119": [-1.99, 0.83, -1.2], "O226": [0.98, 2.7, 0.4], "O197": [-1.41, -3.38, 0.46], "O189": [-1.3, 3.09, 1.61], "Si111": [3.09, -2.9, -0.89], "O170": [4.12, -3.04, 0.4]}, "end, those over 0.1 Å from the start": {"H232": [-0.24, 0.08, 0.11], "O186": [-0.92, 0.84, 0.23], "Si110": [1.65, -1.03, -0.73], "Si157": [-0.2, 2.05, 1.25], "Si119": [-2.05, 0.85, -1.24], "O197": [-1.41, -3.36, 0.46], "O189": [-1.3, 3.13, 1.66], "Si111": [3.11, -2.92, -0.91]}}, "other_routes_in_r²SCAN": ["Its top lies 0.08 eV over the given one's."], "run_times": ["r²SCAN relaxation in our DFT code (231 atoms): 51 s on 16 vCPUs (AMD EPYC).", "r²SCAN single point with a search for lower states in our DFT code, 4 runs (231 atoms): 155 to 354 s each on 16 vCPUs (AMD EPYC, Intel Xeon).", "sketches of the reaction's routes from a model of springs: 4 s on 2 vCPUs (AMD EPYC).", "searches for saddles and their ends with a learned potential, and not DFT (231 atoms): 21 s on one shared H100.", "r²SCAN single point in our DFT code, 4 runs (231 atoms): 44 to 103 s each on 16 vCPUs (AMD EPYC, Intel Xeon).", "r²SCAN relaxation of a reaction's end in our DFT code, 6 runs (231 atoms): 109 to 306 s each on 16 vCPUs (AMD EPYC, Intel Xeon).", "r²SCAN elastic band in our DFT code, 2 runs (231 atoms): 635 to 978 s each on 16 vCPUs (AMD EPYC).", "HSE06 relaxation in our DFT code (231 atoms): 279 s on 16 vCPUs (AMD EPYC).", "HSE06 single point with a search for lower states in our DFT code (231 atoms): 31 s on one H200.", "HSE06 relaxation of a reaction's end in our DFT code, 2 runs (231 atoms): 205 to 1,593 s each on 16 vCPUs (AMD EPYC, Intel Xeon).", "HSE06 elastic band in our DFT code (231 atoms): 4,226 s on 32 vCPUs (Intel Xeon).", "HSE06 single point with a search for lower states in our DFT code, 3 runs (231 atoms): 545 to 850 s each on 32 vCPUs (AMD EPYC, Intel Xeon).", "HISS single point with a search for lower states in our DFT code, 3 runs (231 atoms): 630 to 1,878 s each on 32 vCPUs (AMD EPYC, Intel Xeon).", "HISS single point with a search for lower states in our DFT code (231 atoms): 48 s on one H200.", "RPBE single point with a search for lower states in our DFT code, 4 runs (231 atoms): 98 to 234 s each on 16 vCPUs (AMD EPYC, Intel Xeon).", "r²SCAN displacements of hydrogen in our DFT code, 3 runs (231 atoms): 154 to 237 s each on 16 vCPUs (AMD EPYC, Intel Xeon)."]}